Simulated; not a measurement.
{"formula": "Mg2Pd", "space_group": "Fd-3m", "property": "optical response and colour of a metal", "method": {"name": "r²SCAN", "program": "dft", "known_error": "In our tests on 21 metals, its reflectance near 633 nm missed the measured one by 4 percentage points in the median, but by 19 to 28 in copper, TiN and AuAl₂, and in an earlier test by 38 in VN."}, "notes": ["The spectrum is that of independent particles, without local fields or spin–orbit coupling. The free electrons' damping isn't calculated, but taken as 0.1 eV. The transitions between bands are smeared by 0.1 eV, and their lifetimes, which would smooth peaks and dips, are left out.", "A reflectance is a flat surface's at normal incidence, and the colour is that of its mirror reflection in daylight. They and ε are means over polarisations. The film is free-standing and has that mean ε, and the sunlight is AM1.5G. The sphere is far smaller than the wavelength, and a value for a range is a mean over photon energy. The dip is the lowest clear local minimum from 390 to 750 nm, and its place is only rough.", "The lowest plasmon is taken as the first energy at which ε₁ rises through zero with an ε₂ under 2, or under 5 if that zero is sharp. The strongest peak of energy loss can lie far higher. Over 8 eV ε₁ often grazes zero, so the plasmon can be many eV wide, and another zero could have counted. Its energy hasn't been tested against measurement."], "structure": {"origin_choice": 2, "cell": {"a": 12.027}, "sites": [["Mg", "16c", 0, 0, 0], ["Mg", "48f", 0.4307, 0.125, 0.125], ["Pd", "32e", 0.2164, 0.2164, 0.2164]], "relaxed_in": "r²SCAN", "starting_structure": "a calculated one from the Materials Project"}, "values": {"unscreened_plasma_energy_of_free_electrons_eV": 4.45, "lowest_plasmon_eV": 8.65, "interband_onset_eV": null, "reflectance_percent": {"450 nm": 57, "550 nm": 66, "633 nm": 73, "650 nm": 74}, "permittivity_at_633_nm": {"ε1": -12, "ε2": 10}, "dip_in_reflectance": {"wavelength_nm": 460, "reflectance_percent": 57}, "interband_ε2": {"0.5 eV": 129, "0.75 eV": 56, "1 eV": 32, "1.25 eV": 17, "1.5 eV": 11, "2 eV": 9.7, "3 eV": 9.4, "5 eV": 3.3}, "plasmonic_quality_−ε1/ε2_at_633_nm": 1.2, "colour_CIELAB": {"L*": 85, "a*": 2, "b*": 8, "C*": 8}, "sunlight_absorbed_by_an_opaque_piece_percent": 24, "daylight_through_a_10_nm_film_percent": 36, "absorption_of_a_small_sphere_in_water_um2_per_um3": {"400 to 700 nm": 22, "700 to 1350 nm": 3.1}, "mean_interband_ε2_from_800_to_2500_nm": 40}, "ground_state": {"method": "r²SCAN", "program": "dft", "energy_above_hull_meV_per_atom": 0, "magnetic_order": "none"}, "notes_on_the_results": {"notes": ["The DFT code found the electrons' ground state again for the spectrum, with its own PAW datasets, at the structure that an earlier build had relaxed. The spectrum's ε₁ includes, at each photon energy, the part from the empty bands above those that are summed, and from the atoms' cores where their datasets allow that.", "With the transitions between bands, the lowest plasmon lies at 8.65 eV, where the mean ε₁ rises through zero and ε₂, with the free electrons' part, is 1.5.", "The mean ε₂ of the transitions between bands is already over 1 at 0.3 eV, the lowest energy that is looked at, so no onset is given. A clear window, in which it stays under 1 just above the plasmon, is looked for only where the plasmon lies under 5 eV.", "The absorption of a small sphere of it in water has no strong, clear peak between 0.5 and 5 eV, but rises to 147 μm² per μm³ by 5 eV. The sphere's plasmon needs ε₁ near −3.5 and a small ε₂."]}, "run_times": {"this_property": ["r²SCAN single point with independent-particle optics (24 atoms, 5×5×5 k-mesh, 169 empty bands, k·p interpolation between the k-points): 71 s on 16 vCPUs (Intel Xeon)."]}}